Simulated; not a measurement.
{"formula": "NaAgCdF4", "space_group": "Imma", "property": "electric field gradients and quadrupole couplings", "method": {"name": "r²SCAN", "program": "dft", "known_error": "In our tests on 74 crystals, 83 quadrupole couplings of various elements lay typically 10% from the measured ones, and within 25% four times in five, though small ones can be far off."}, "notes": ["The gradients are for atoms at rest. Vzz is the tensor's principal value of largest size. A coupling is the size of eQVzz/h, for the isotope's tabulated quadrupole moment Q (Stone, IAEA, INDC(NDS)-0833, 2021). A site's number counts its element's sites in the structure's order.", "The remaining notes are on the crystal's structure and ground state.", "r²SCAN puts Cu's and Ag's filled d levels too high, so such a compound's gap is typically 1 to 2 eV too narrow, and can close."], "caution": "Some of these results are doubtful; see the notes after them.", "values": {"sites": {"Na": {"Vzz_1e21_V_per_m2": 0.82, "asymmetry": 0.4, "Vzz_axis": "at 81° to its shortest bond (to F)", "isotope": "23Na", "quadrupole_coupling_size_MHz": 2.05, "highest_NQR_line_MHz": 1.05}, "Ag": {"Vzz_1e21_V_per_m2": -3.94, "asymmetry": 0.95}, "Cd": {"Vzz_1e21_V_per_m2": -6.68, "asymmetry": 0.99}, "F1": {"Vzz_1e21_V_per_m2": 4.67, "asymmetry": 0.93}, "F2": {"Vzz_1e21_V_per_m2": -3.81, "asymmetry": 0.2}}}, "structure": {"cell": {"a": 6.537, "b": 7.004, "c": 9.614}, "sites": [["Na", "4c", 0.25, 0.25, 0.25], ["Ag", "4e", 0, 0.25, 0.6527], ["Cd", "4a", 0, 0, 0], ["F", "8h", 0, 0.0311, 0.2266], ["F", "8i", 0.2199, 0.25, 0.0066]], "relaxed_in": "r²SCAN", "starting_structure": "a calculated one from the Alexandria database"}, "ground_state": {"method": "r²SCAN", "program": "dft", "energy_above_hull_meV_per_atom": 53, "magnetic_order": "none"}, "notes_on_the_results": {"notes": ["Where the asymmetry is near 1, Vzz's sign and axis say little."]}, "run_times": {"this_property": ["r²SCAN single point with electric field gradients (14 atoms, 192 k-points): 22 s on 4 vCPUs (Intel Xeon)."]}}